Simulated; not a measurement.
{"formula": "Nb5CrRu4", "space_group": "P4/mmm", "property": "orbital make-up of the electronic states", "method": {"name": "r²SCAN, with Löwdin's projections of the states", "program": "our DFT code", "known_error": "In our tests on 61 crystals, our DFT code and VASP agreed within 0.05 eV on a centre and 1 point on a share nine times in ten, but another choice of orbitals often changes a share by 10 to 60% of itself, and typically moves a centre by 0.1 eV, or by 0.3 for an early metal's d and 0.7 for a metal's p."}, "notes": ["Our DFT code projects the states on free atoms' orbitals, made orthogonal by Löwdin's method, and our own script averages over energy, so counts and shares are approximate.", "A shell's centre is the mean energy of the middle 80% of its filled states, over all its element's atoms, and its marks are the means around their 10% and 90% points. Its count includes its share of the bonds, so a formally empty shell has one too.", "Energies are from the Fermi level, and states are counted down to −12 eV, or −17 for Nb 4d and Cr 3d. A shell may have gaps between its marks, so its centre is a mean and needn't be a level. Weight in a distant band can pull a mark far out, and the centre too.", "Densities of states are of both spins, and are converged to about 5%, except beside narrow peaks and in dips. Those at the Fermi level are averaged over about 0.1 eV, so beside a steep edge they take in its tail.", "The rest of the states lies in shells that aren't named, such as most elements' outer s, or in no orbital, as between the atoms. Most metals' empty p shells aren't projected on, so their neighbours' counts and shares take in part of that weight.", "The remaining notes are on the crystal's structure and ground state.", "r²SCAN puts the magnetic metals Cr, Fe and Co too low in energy beside many of their compounds, so one that has been made can seem unstable, most of all where that element is among its competing phases."], "caution": "The crystal's structure or ground state is in some doubt; see the notes after the results.", "values": {"filled_shells": {"Nb 4d": {"electrons_per_atom": 4.1, "centre_eV": -3.12, "lower_mark_eV": -5.1, "upper_mark_eV": -0.8}, "Cr 3d": {"electrons_per_atom": 5.2, "centre_eV": -1.81, "lower_mark_eV": -3.7, "upper_mark_eV": -0.6}, "Ru 4d": {"electrons_per_atom": 7.2, "centre_eV": -3.33, "lower_mark_eV": -5.0, "upper_mark_eV": -1.5}}, "states_at_the_fermi_level_per_eV_per_atom": 0.52, "mean_states_per_eV_per_atom_in_ranges_from_the_fermi_level": {"−1.5 to 0 eV": 0.64, "−0.3 to 0 eV": 0.57, "0 to 0.3 eV": 0.73, "0 to 1.5 eV": 1.28}, "shares_at_the_fermi_level_percent": {"Nb 4d": 50, "Ru 4d": 34, "Cr 3d": 6, "the rest": 10}, "states_at_the_fermi_level_per_eV_per_atom_of_its_element": {"Nb 4d": 0.52, "Cr 3d": 0.32, "Ru 4d": 0.45}}, "structure": {"cell": {"a": 3.097, "c": 16.285}, "sites": [["Nb", "1a", 0, 0, 0], ["Nb", "2g", 0, 0, 0.2055], ["Nb", "2g", 0, 0, 0.4081], ["Cr", "1d", 0.5, 0.5, 0.5], ["Ru", "2h", 0.5, 0.5, 0.1137], ["Ru", "2h", 0.5, 0.5, 0.3056]], "relaxed_in": "r²SCAN", "starting_structure": "a calculated one from the Alexandria database"}, "ground_state": {"method": "r²SCAN", "program": "our DFT code", "energy_above_hull_meV_per_atom": 66, "magnetic_order": "ferromagnetic", "kind_of_order_is_decided_in_this_method": false}, "notes_on_the_results": {"notes": ["Within 1.5 eV of the Fermi level the density of states, per eV and atom and averaged over about 0.1 eV, is highest (1.61) at the upper end of that range. Within 1.5 eV of the Fermi level it is lowest (0.52) at the Fermi level.", "The remaining notes are on the crystal's structure and ground state.", "The magnetic order is undecided, since the lowest states are too close to rank with confidence. DFT often gives a metal weak moments that the real one lacks, so this one's may not be real."]}, "run_times": {"this_property": ["Our DFT code, r²SCAN single point with density of states (10 atoms, 363 k-points, 1,764-point k-mesh for the density of states, spin-polarised): 41 s on 16 vCPUs (AMD EPYC)."]}}